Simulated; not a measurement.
{"formula": "Y2ZnC", "space_group": "P6_3/mmc", "property": "relaxed structure and formation energy", "method": {"name": "r²SCAN", "program": "dft", "known_error": "On alloys and other crystals with few anions or none in our tests, it missed measured formation enthalpies by 0.05 eV per atom and volumes by 1.5% on average. Its competing phases and elements may have used any of our builds. Put on one zero, their energies agreed within 0.13 meV per atom in nine of ten, but about one magnetic run in fifty ended in another state."}, "notes": ["A learned potential took the relaxation's first steps, and DFT finished it. No distortion of lower symmetry was looked for, except any that an order of spins or orbitals brings, so the crystal may be unstable against one.", "The hull is built from a list of measured and predicted phases of these elements, in the same method. Most of those were relaxed by a learned potential and then loosely by DFT, which in a few left the potential's cell as it was.", "In our tests the cohesive energies of 22 transition metals missed by 0.4 eV per atom on average, and a compound carries its elements' errors in proportion.", "The states at the Fermi level are averaged over about 0.1 eV.", "The formation energy is relative to hcp Y (ferromagnetic in r²SCAN, unlike the real metal; the moments lower that metal by about 40 meV per Y atom), hcp Zn and graphite.", "Our list of phases has no other structure of this formula, so none was compared.", "r²SCAN can give a metal moments that are too large, or that the real one lacks, and can choose the wrong order."], "values": {"formation_energy_eV_per_atom": -0.32, "energy_above_hull_meV_per_atom": 121, "cohesive_energy_eV_per_atom": 4.65, "band_gap_eV": 0.0, "states_at_fermi_level_per_eV_per_atom": 0.2, "unenhanced_sommerfeld_coefficient_mJ_per_K2_per_mol_of_atoms": 0.47, "density_g_per_cm3": 5.01, "volume_Å3_per_atom": 21.16, "magnetic_order": "antiferromagnetic", "kind_of_order_is_decided_in_this_method": true, "net_moment_μB_per_formula_unit": 0.0, "dimensions_of_bonding": 3, "is_polar": false, "nearest_neighbours_Å": {"Y–C": 2.49, "Y–Zn": 3.16}, "neighbours": {"Y": "3 C at 2.49 Å, 3 Zn at 3.16 Å and 9 Y (3 at 3.41 and 6 at 3.63 Å)", "Zn": "6 Y at 3.16 Å", "C": "6 Y at 2.49 Å [CY₆ octahedron, angles 86 to 94°]"}, "shortest_distances_of_other_pairs_Å": {"Zn–Zn": 3.63}, "lowest_mixture_of_other_formulas": [{"formula": "Y2C", "space_group": "R-3m", "share_of_atoms": 0.45, "formation_energy_eV_per_atom": -0.418, "structure_is_from": "the Materials Project"}, {"formula": "YZn2", "space_group": "Imma", "share_of_atoms": 0.375, "formation_energy_eV_per_atom": -0.453, "structure_is_by_analogy": true}, {"formula": "Y3C4", "space_group": "P4/mnc", "share_of_atoms": 0.175, "formation_energy_eV_per_atom": -0.475, "structure_is_from": "the Materials Project"}], "energy_above_that_mixture_meV_per_atom": 121}, "structure": {"cell": {"a": 3.629, "c": 14.844}, "sites": [["Y", "4f", "1/3", "2/3", 0.5907], ["Zn", "2c", "1/3", "2/3", 0.25], ["C", "2a", 0, 0, 0]], "relaxed_in": "r²SCAN", "before_relaxation": {"source": "a calculated one from the Open Quantum Materials Database", "space_group": "P6_3/mmc", "cell": {"a": 3.63, "c": 14.868}, "sites": [["Y", "4f", "1/3", "2/3", 0.5906], ["Zn", "2c", "1/3", "2/3", 0.25], ["C", "2a", 0, 0, 0]]}}, "notes_on_the_results": {"notes": ["Through its 3 C, Y shares edges with 3 Y, and corners with 9 Y (Y–C–Y 94 to 180°). That count leaves out Zn.", "Its electrons could fill whole bands, but these overlap the next by at least 1.30 eV."]}, "run_times": {"relaxation_and_ground_state": ["The learned potential PET-MAD, first guess at the structure, which DFT may not use (8 atoms): 12 s on 4 vCPUs (AMD EPYC).", "r²SCAN single point, 8 runs (8 atoms): from 9 s (300 k-points, light settings) to 75 s (784 k-points, spin-polarised) on 4 vCPUs (Intel Xeon), summing to 3.6 min.", "r²SCAN single point, 5 runs (spin-polarised, light settings): from 11 s (16 atoms, 150 k-points) to 52 s (32 atoms, 108 k-points) on 16 vCPUs, summing to 2.1 min.", "r²SCAN relaxation (8 atoms, 363 k-points, spin-polarised, 5 steps): 6 s on 16 vCPUs (AMD EPYC).", "r²SCAN single point with band energies (8 atoms, 784 k-points, bands at 125 k-points, spin-polarised): 26 s on 16 vCPUs (Intel Xeon).", "Together these used 58 vCPU-minutes."]}}